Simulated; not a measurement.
{"formula": "La3AgSnSe7", "space_group": "P6_3", "property": "orbital make-up of the electronic states", "method": {"name": "r²SCAN+rVV10, with Löwdin's projections of the states", "program": "our DFT code", "known_error": "In our tests on 61 crystals, our DFT code and VASP agreed within 0.05 eV on a centre and 1 point on a share nine times in ten, but another choice of orbitals often changes a share by 10 to 60% of itself, and typically moves a centre by 0.1 eV, or by 0.3 for an early metal's d and 0.7 for a metal's p."}, "notes": ["Our DFT code projects the states on free atoms' orbitals, made orthogonal by Löwdin's method, and our own script averages over energy, so counts and shares are approximate.", "A shell's centre is the mean energy of the middle 80% of its filled states, over all its element's atoms, and its marks are the means around their 10% and 90% points. Its count includes its share of the bonds, so a formally empty shell has one too.", "Energies are from the valence-band top, and states are counted down to −12 eV, or −17 for La 5d, Sn 5s, Sn 5p and Se 4p. A shell may have gaps between its marks, so its centre is a mean and needn't be a level. Weight in a distant band can pull a mark far out, and the centre too.", "The shares of the highest filled and the lowest empty state are means over any states that are degenerate with them. Those within 0.3 eV can differ, since a flatter band nearby can outweigh that state.", "The rest of the states lies in shells that aren't named, such as most elements' outer s, or in no orbital, as between the atoms. Most metals' empty p shells aren't projected on, so their neighbours' counts and shares take in part of that weight.", "The d shell of La is wide enough to take in part of the neighbours' states, so its weight in the filled states can be too high.", "The f shell of La is empty in the free atom, so its count is mixed in from other states, and its weight in the filled states depends much on the projection.", "r²SCAN puts the empty f levels of La too low, so their share of the lowest empty states can be too high.", "These states are calculated without spin–orbit coupling, which would split Se 4p and Sn 5p.", "The remaining notes are on the crystal's structure and ground state.", "r²SCAN+rVV10 puts Cu's and Ag's filled d levels too high, so such a compound's gap is typically 0.6 to 1.1 eV too narrow, and can close."], "structure": {"cell": {"a": 10.839, "c": 6.26}, "sites": [["Ag", "2a", 0, 0, 0], ["La", "6c", 0.1347, 0.3576, 0.4409], ["Sn", "2b", "1/3", "2/3", 0.8586], ["Se", "2b", "1/3", "2/3", 0.2558], ["Se", "6c", 0.0886, 0.5734, 0.6914], ["Se", "6c", 0.1037, 0.2691, 0.9628]], "relaxed_in": "r²SCAN+rVV10", "starting_structure": "a calculated one from the Materials Project"}, "values": {"filled_shells": {"Ag 4d": {"electrons_per_atom": 9.8, "centre_eV": -3.85, "lower_mark_eV": -4.5, "upper_mark_eV": -1.8}, "La 5d": {"electrons_per_atom": 1.8, "centre_eV": null, "lower_mark_eV": null, "upper_mark_eV": -0.9}, "La 4f": {"electrons_per_atom": 0.2, "centre_eV": -1.31, "lower_mark_eV": -3.1, "upper_mark_eV": -0.4}, "Sn 5s": {"electrons_per_atom": 1.2, "centre_eV": -8.05, "lower_mark_eV": -13.2, "upper_mark_eV": -5.2}, "Sn 5p": {"electrons_per_atom": 2.1, "centre_eV": null, "lower_mark_eV": null, "upper_mark_eV": -1.8}, "Se 4p": {"electrons_per_atom": 4.6, "centre_eV": -2.13, "lower_mark_eV": -4.4, "upper_mark_eV": -0.7}}, "shares_within_0.3_eV_of_the_valence_band_top_percent": {"Se 4p": 83, "La 5d": 5, "Ag 4d": 5, "La 4f": 4, "Sn 5p": 1, "the rest": 3}, "shares_within_0.3_eV_of_the_conduction_band_bottom_percent": {"Se 4p": 37, "Sn 5s": 26, "La 5d": 16, "La 4f": 12, "Sn 5p": 1, "the rest": 8}, "shares_of_the_highest_filled_state_percent": {"Se 4p": 91, "La 5d": 4, "La 4f": 2, "Sn 5p": 1, "the rest": 3}, "shares_of_the_lowest_empty_state_percent": {"Se 4p": 36, "Sn 5s": 29, "La 5d": 12, "La 4f": 11, "Sn 5p": 1, "the rest": 10}}, "ground_state": {"method": "r²SCAN+rVV10", "program": "our DFT code", "energy_above_hull_meV_per_atom": 0, "magnetic_order": "none"}, "notes_on_the_results": {"notes": ["Part of La 5d lies far down, among the s bands, which pull its lower mark down to −11.0 eV, and can pull its centre too, which comes out at −3.07 eV, so neither is given as a value.", "Part of Sn 5p lies far down, among the s bands, which pull its lower mark down to −12.5 eV, and can pull its centre too, which comes out at −5.32 eV, so neither is given as a value."]}, "run_times": {"this_property": ["Our DFT code, r²SCAN+rVV10 single point with density of states (24 atoms, 36 k-points, 324-point k-mesh for the density of states): 1.7 min on 16 vCPUs (AMD EPYC)."]}}